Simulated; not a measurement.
{"formula": "PuIBr", "space_group": "C2/m", "property": "one free layer's structure and bands, and the energy to peel it off the crystal", "method": {"name": "r²SCAN+rVV10", "program": "dft", "known_error": "Layers with moments or a Hubbard U are all but untested against measurement, and in our tests of r²SCAN+rVV10 on others its exfoliation energies lay within the wide scatter of measurements for three crystals and 35% under the one measurement for a fourth, and of gapless layers only graphene has been compared, whose work function it put 0.3 eV too low."}, "notes": ["The layer's values leave out spin–orbit coupling.", "The free layer keeps the order of spins that it has within the crystal, and no other was tried.", "Without a Hubbard U, r²SCAN can turn an insulating oxide or halide with moments into a metal, so the real layer may have a gap.", "With f moments and little or no gap, the free layer can settle with other f orbitals filled than the crystal has, which isn't checked directly, and which probably made an exfoliation energy about 75% too large in one test.", "The shortest contact between the crystal's layers is I–Br.", "The layer was relaxed with about 14 Å of vacuum between its images, keeping its symmetry, and wasn't tested for distortions or unstable vibrations. Its cell is converged to about 0.3% by its stress, with any steps made between relaxations in fixed cells.", "The space group and the ground state are the bulk crystal's, as are the sizes of the errors in the later notes, though their warnings about the method hold for the layer too.", "The remaining notes are on the crystal's structure and ground state.", "A partly filled 5f shell has several states in r²SCAN, and a calculation can end in one that is up to 0.1 eV per atom above the lowest, with another gap and another ranking of the magnetic orders. In our tests, r²SCAN's volumes for metals with moments on plutonium ran from 6% too small to 10% too large. In our tests, r²SCAN put plutonium's dihalides, Pu₂Cl₅ and Pu₂Br₅ 50 to 150 meV per atom below mixtures of the metal and the trihalide. That is doubtful, since a study of the phase diagram of Pu and PuCl₃ found no lower chloride (Los Alamos report LADC-5728).", "The ground state's moments on plutonium are the spins alone, without the orbital moments that spin–orbit coupling brings. The real moments on plutonium, and their order, may be quite different, and in many such metals they vanish.", "DFT can miss strong correlation in the 5f bands of plutonium, so the real states at the Fermi level may be quite different.", "Without a U, r²SCAN+rVV10 can turn an insulating oxide or halide with moments into a metal.", "r²SCAN+rVV10 can give a metal moments that are too large, or that the real one lacks, and can choose the wrong order."], "caution": "The crystal's structure or ground state is in some doubt; see the notes after the results.", "values": {"exfoliation_energy_meV_per_Å2": 13.6, "exfoliation_energy_meV_per_atom": 66, "layer_band_gap_eV": 0.0, "layer_gap_of_one_spin_eV": 3.86, "layer_work_function_eV": 4.0, "layer_magnetic_order": "ferromagnetic", "layer_net_moment_μB_per_formula_unit": 6.0, "layer_thickness_between_outermost_nuclei_Å": 4.26, "layer_strain_when_freed_percent": -0.3, "layer_spacing_in_the_crystal_Å": 7.14, "shortest_contact_between_layers_Å": 3.99}, "structure": {"free_layer": {"layer_group_in_its_standard_setting": "p2_1/m11", "cell": {"a": 4.109, "b": 7.057, "gamma": 90.0}, "columns": ["element", "x", "y", "height_Å", "moment_within_its_sphere_μB"], "atoms": [["Pu", 0.75, 0.2569, -0.004, 5.29], ["Pu", 0.25, 0.7431, 0.004, 5.29], ["I", 0.25, 0.4136, -2.128, -0.04], ["I", 0.75, 0.5864, 2.128, -0.04], ["Br", 0.75, 0.9169, -1.754, -0.02], ["Br", 0.25, 0.0831, 1.754, -0.02]], "relaxed_in": "r²SCAN+rVV10"}, "bulk_crystal": {"cell": {"a": 15.722, "b": 4.12, "c": 7.077, "beta": 114.8}, "sites": [["Pu", "4i", 0.2495, 0, 0.2618], ["I", "4i", 0.1091, 0, 0.7858], ["Br", "4i", 0.3797, 0, 0.7077]], "relaxed_in": "r²SCAN+rVV10", "starting_structure": "a calculated one from the Alexandria database"}}, "ground_state": {"method": "r²SCAN+rVV10", "program": "dft", "energy_above_hull_meV_per_atom": 37, "magnetic_order": "ferromagnetic", "kind_of_order_is_decided_in_this_method": false}, "notes_on_the_results": {"notes": ["The layer is a half-metal, whose Fermi level lies in the gap of one spin.", "The remaining notes are on the crystal's structure and ground state.", "The magnetic order is undecided, since the lowest states are too close to rank with confidence."]}, "run_times": {"this_property": ["r²SCAN+rVV10 single point, 11 runs (6 atoms, spin-polarised): from 41 s (112 k-points, cell with vacuum) to 3.5 min (1,120 k-points) on 16 vCPUs, summing to 28 min.", "r²SCAN+rVV10 relaxation in a fixed cell, 4 runs (6 atoms, 112 k-points, spin-polarised, cell with vacuum): from 2.2 min (4 steps) to 5.0 min (7 steps) on 16 vCPUs (Intel Xeon), summing to 12 min.", "r²SCAN+rVV10 single point with band energies, 2 runs (6 atoms, 112 k-points, spin-polarised, cell with vacuum): 52 s (bands at 31 k-points) and 81 s (bands at 148 k-points) on 16 vCPUs (AMD EPYC).", "Together these used 11 vCPU-hours."]}}